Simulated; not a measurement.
{"formula": "Ca6Sn2NSe", "space_group": "Fm-3m", "property": "electric field gradients and quadrupole couplings", "method": {"name": "r²SCAN+rVV10", "program": "dft", "known_error": "In our tests on 74 crystals, 83 quadrupole couplings of various elements lay typically 10% from the measured ones, and within 25% four times in five, though small ones can be far off."}, "notes": ["The gradients are for atoms at rest. Vzz is the tensor's principal value of largest size. A coupling is the size of eQVzz/h, for the isotope's tabulated quadrupole moment Q (Stone, IAEA, INDC(NDS)-0833, 2021).", "Spin–orbit coupling is left out, which can move the gradients at and beside Sn. In our tests it moved some heavy elements' by next to nothing, and Bi's in Bi₂Se₃ by over half."], "structure": {"cell": {"a": 10.256}, "sites": [["Ca", "24e", 0.2312, 0, 0], ["Sn", "8c", 0.25, 0.25, 0.25], ["N", "4a", 0, 0, 0], ["Se", "4b", 0.5, 0.5, 0.5]], "relaxed_in": "r²SCAN+rVV10", "starting_structure": "a calculated one from the Alexandria database"}, "values": {"sites": {"Ca": {"Vzz_1e21_V_per_m2": -6.68, "asymmetry": 0.0, "Vzz_axis": "along ⟨100⟩ (towards a neighbouring N)", "isotope": "43Ca", "quadrupole_coupling_size_MHz": 6.59, "highest_NQR_line_MHz": 1.41}, "Sn": {"Vzz_1e21_V_per_m2": 0.0}, "N": {"Vzz_1e21_V_per_m2": 0.0}, "Se": {"Vzz_1e21_V_per_m2": 0.0}}}, "ground_state": {"method": "r²SCAN+rVV10", "program": "dft", "energy_above_hull_meV_per_atom": 76, "magnetic_order": "none"}, "notes_on_the_results": {"notes": ["Among the atoms of Ca, Vzz lies along 3 different directions."]}, "run_times": {"this_property": ["r²SCAN+rVV10 single point with electric field gradients (10 atoms, 12×12×12 k-mesh): 10 s on 16 vCPUs (AMD EPYC).", "r²SCAN+rVV10 single point with electric field gradients (10 atoms, 9×9×9 k-mesh): 18 s on 4 vCPUs (AMD EPYC).", "Together these used 3.9 vCPU-minutes."]}}